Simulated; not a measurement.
{"series": "Loss of SiCl3 from M(SiCl3)Cl3 as a radical, in the gas", "what_changes": "the central atom, M", "about": "These values are gathered from the members' own records, and the series may have further members that aren't given here. A pair of members is compared in the methods that have both. The methods disagree on it if two put it in opposite orders, each by more than any stated margin, and it's otherwise too close to tell if one is within that margin. Signs are counted likewise. A percentage is null where the mean size is within the margin. Agreement between methods doesn't show that they're right.", "quantities": [{"quantity": "the reaction's enthalpy at 298 K, in kJ/mol", "methods_and_checks": [{"for": ["Ti(SiCl3)Cl3", "Zr(SiCl3)Cl3", "Hf(SiCl3)Cl3"], "about": "Single points, in Gaussian bases, on PBE0-D3(BJ) structures, with shared vibrational and spin–orbit terms. CCSD(T) is in a triple-zeta basis, with MP2's correction to quadruple zeta. A member may never have been made. The check that follows covers only the members that are marked as within it. On 30 measured transition metals' bond enthalpies (nearly all to F, Cl or methyl, and none of them to Zr or Hf), ωB97M-V is off by a mean of 18 kJ/mol (4.8%), and passes the marks that were set beforehand."}, {"for": ["Si(SiCl3)Cl3", "Ge(SiCl3)Cl3", "Sn(SiCl3)Cl3"], "about": "Single points, in Gaussian bases, on PBE0-D3(BJ) structures, with shared vibrational and spin–orbit terms. CCSD(T) is in a triple-zeta basis, with MP2's correction to quadruple zeta. A member may never have been made. The check that follows covers only the members that are marked as within it. On 36 measured main-group bond enthalpies (nearly all to H, halogens or alkyls, and none of them to Ga or In), ωB97M-V is off by a mean of 10 kJ/mol (3.1%), and passes the marks that were set beforehand."}], "members": [{"member": "Ti(SiCl3)Cl3", "ωB97M-V": 157.8, "PBE0-D3(BJ)": 161.9, "r²SCAN-D4": 173.8, "ωB97M(2)": 179.7, "CCSD(T)": 180.3}, {"member": "Zr(SiCl3)Cl3", "ωB97M-V": 235.6, "PBE0-D3(BJ)": 232.5, "r²SCAN-D4": 221.9, "ωB97M(2)": 237.5, "CCSD(T)": 239.2}, {"member": "Hf(SiCl3)Cl3", "ωB97M-V": 265.1, "PBE0-D3(BJ)": 257.3, "r²SCAN-D4": 244.3, "ωB97M(2)": 266.7, "CCSD(T)": 266.0}, {"member": "Si(SiCl3)Cl3", "note": "It's within the check.", "ωB97M-V": 325.2, "PBE0-D3(BJ)": 307.9, "r²SCAN-D4": 290.7, "ωB97M(2)": 325.5, "CCSD(T)": 323.8}, {"member": "Ge(SiCl3)Cl3", "note": "It's within the check.", "ωB97M-V": 282.5, "PBE0-D3(BJ)": 272.4, "r²SCAN-D4": 257.4, "ωB97M(2)": 292.5, "CCSD(T)": 293.3}, {"member": "Sn(SiCl3)Cl3", "note": "It's within the check.", "ωB97M-V": 253.6, "PBE0-D3(BJ)": 242.2, "r²SCAN-D4": 225.7, "ωB97M(2)": 260.3, "CCSD(T)": 257.8}], "agreement": {"margin": 4.0, "all methods": {"on_each_member's_sign": {"agree": 6, "disagree": 0}, "on_each_pair's_order": {"agree": 14, "disagree": 0, "too_close_to_tell": 1}}, "PBE0-D3(BJ) against ωB97M-V": {"on_each_member's_sign": {"agree": 6, "disagree": 0}, "on_each_pair's_order": {"agree": 15, "disagree": 0}, "mean_difference": -7.6, "mean_absolute_difference_as_percent_of_the_mean_size": 3.5, "mean_absolute_difference_in_changes_between_members_as_percent_of_their_mean_size": 13.6}, "r²SCAN-D4 against ωB97M-V": {"on_each_member's_sign": {"agree": 6, "disagree": 0}, "on_each_pair's_order": {"agree": 14, "disagree": 0, "too_close_to_tell": 1}, "mean_difference": -17.7, "mean_absolute_difference_as_percent_of_the_mean_size": 9.1, "mean_absolute_difference_in_changes_between_members_as_percent_of_their_mean_size": 30.3}, "ωB97M(2) against ωB97M-V": {"on_each_member's_sign": {"agree": 6, "disagree": 0}, "on_each_pair's_order": {"agree": 15, "disagree": 0}, "mean_difference": 7.07, "mean_absolute_difference_as_percent_of_the_mean_size": 2.8, "mean_absolute_difference_in_changes_between_members_as_percent_of_their_mean_size": 14.0}, "CCSD(T) against ωB97M-V": {"on_each_member's_sign": {"agree": 6, "disagree": 0}, "on_each_pair's_order": {"agree": 15, "disagree": 0}, "mean_difference": 6.77, "mean_absolute_difference_as_percent_of_the_mean_size": 2.9, "mean_absolute_difference_in_changes_between_members_as_percent_of_their_mean_size": 15.1}}}, {"quantity": "the length of the bond that breaks, in Å", "methods_and_checks": ["Relaxed in PBE0-D3(BJ), in the DFT code. On 33 measured gas-phase bond lengths, PBE0-D3(BJ) is off by a mean of 0.009 Å (0.5%), and passes the marks that were set beforehand."], "members": [{"member": "Ti(SiCl3)Cl3", "PBE0-D3(BJ)": 2.553}, {"member": "Zr(SiCl3)Cl3", "PBE0-D3(BJ)": 2.727}, {"member": "Hf(SiCl3)Cl3", "PBE0-D3(BJ)": 2.707}, {"member": "Si(SiCl3)Cl3", "PBE0-D3(BJ)": 2.329}, {"member": "Ge(SiCl3)Cl3", "PBE0-D3(BJ)": 2.379}, {"member": "Sn(SiCl3)Cl3", "PBE0-D3(BJ)": 2.573}]}]}